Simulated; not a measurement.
{"formula": "V6O7F5", "space_group": "P1", "property": "orbital make-up of the electronic states", "method": {"name": "r²SCAN+U (U = 1 eV on V), with Löwdin's projections of the states", "program": "our DFT code", "known_error": "In our tests on eleven compounds of Cr to Ni, VASP's U, which acts on other orbitals than our DFT code's, gave the d states 1 to 9 points more of the valence edge, in one made the lowest empty state another band's, and moved the d states' centre up by up to 0.4 eV and the anion's p down by up to 0.6 in the five where those were compared, while another choice of orbitals often changes a share by 10 to 60% of itself."}, "notes": ["Our DFT code projects the states on free atoms' orbitals, made orthogonal by Löwdin's method, and our own script averages over energy, so counts and shares are approximate.", "A shell's centre is the mean energy of the middle 80% of its filled states, over all its element's atoms, and its marks are the means around their 10% and 90% points. Its count includes its share of the bonds, so a formally empty shell has one too.", "What a shell has below the lowest energy that is counted, as in the 2s bands of N, O and F, is left out, so its count can be short.", "Energies are from the valence-band top, and states are counted down to −12 eV. A shell may have gaps between its marks, so its centre is a mean and needn't be a level. Weight in a distant band can pull a mark far out, and the centre too.", "The U lowers the filled states of the shell that it acts on and raises the empty ones, so these figures depend on its size.", "The shares of the highest filled and the lowest empty state are means over any states that are degenerate with them. Those within 0.3 eV can differ, since a flatter band nearby can outweigh that state.", "The rest of the states lies in shells that aren't named, such as most elements' outer s, or in no orbital, as between the atoms. Most metals' empty p shells aren't projected on, so their neighbours' counts and shares take in part of that weight.", "The remaining notes are on the crystal's structure and ground state.", "In our tests on oxides, the gap in r²SCAN with a U missed measured ones by 0.5 eV on average, and was about as often too wide as too narrow.", "r²SCAN+U can choose the wrong magnetic order, or give one to a crystal that really has none."], "caution": "The crystal's structure or ground state is in some doubt; see the notes after the results.", "values": {"filled_shells": {"V 3d": {"electrons_per_atom": 3.1, "centre_eV": -2.95, "lower_mark_eV": -7.0, "upper_mark_eV": -0.6}, "O 2p": {"electrons_per_atom": 4.9, "centre_eV": -4.53, "lower_mark_eV": -6.4, "upper_mark_eV": -2.8}, "F 2p": {"electrons_per_atom": 5.6, "centre_eV": -6.93, "lower_mark_eV": -8.1, "upper_mark_eV": -5.0}}, "shares_within_0.3_eV_of_the_valence_band_top_percent": {"V 3d": 71, "O 2p": 24, "F 2p": 3, "the rest": 2}, "shares_within_0.3_eV_of_the_conduction_band_bottom_percent": {"V 3d": 84, "O 2p": 13, "F 2p": 2, "the rest": 1}, "shares_of_the_highest_filled_state_percent": {"V 3d": 62, "O 2p": 33, "F 2p": 4, "the rest": 1}, "shares_of_the_lowest_empty_state_percent": {"V 3d": 91, "O 2p": 7, "F 2p": 1, "the rest": 1}, "other_spins_edge_below_the_valence_band_top_eV": 2.51, "other_spins_edge_above_the_conduction_band_bottom_eV": 1.44, "top_and_bottom_have_opposite_spins": false}, "structure": {"cell": {"a": 4.632, "b": 5.515, "c": 7.575, "alpha": 85.55, "beta": 89.88, "gamma": 88.77}, "sites": [["V", "1a", 0, 0, 0], ["V", "1a", 0.0036, 0.6543, 0.3345], ["V", "1a", 0.0254, 0.3421, 0.645], ["V", "1a", 0.4716, 0.8226, 0.6722], ["V", "1a", 0.5308, 0.1824, 0.333], ["V", "1a", 0.5613, 0.5252, 0.9808], ["O", "1a", 0.2189, 0.6383, 0.5535], ["O", "1a", 0.3091, 0.8006, 0.9059], ["O", "1a", 0.318, 0.1321, 0.5601], ["O", "1a", 0.7085, 0.2164, 0.0901], ["O", "1a", 0.7266, 0.5341, 0.7624], ["O", "1a", 0.814, 0.7112, 0.1022], ["O", "1a", 0.8144, 0.3735, 0.4218], ["F", "1a", 0.2117, 0.9686, 0.2365], ["F", "1a", 0.2162, 0.3046, 0.8904], ["F", "1a", 0.3157, 0.4724, 0.2155], ["F", "1a", 0.7131, 0.8709, 0.4405], ["F", "1a", 0.8142, 0.0331, 0.759]], "relaxed_in": "r²SCAN+U (U = 1 eV on V)", "starting_structure": "a calculated one from the Materials Project"}, "ground_state": {"method": "r²SCAN+U", "program": "our DFT code", "energy_above_hull_meV_per_atom": 28, "magnetic_order": "ferromagnetic"}, "notes_on_the_results": {"notes": ["The remaining notes are on the crystal's structure and ground state.", "The electrons with a U may settle in several states, and this is the lowest that a search found in this cell."]}, "run_times": {"this_property": ["Our DFT code, r²SCAN+U single point with density of states (18 atoms, 168 k-points, 960-point k-mesh for the density of states, spin-polarised): 6.8 min on 16 vCPUs (Intel Xeon)."]}}